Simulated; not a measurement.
{"formula": "UMn2Si2", "space_group": "I4/mmm", "property": "plasma frequency and Fermi velocity", "method": {"name": "r²SCAN", "program": "The DFT code and BoltzTraP2 26.3.1", "known_error": "In our tests on 28 metals, its plasma frequencies missed the measured ones by 13% in the median and were mostly too high, most of all in the magnets Fe and FeSn, at 1.7 and 2.6 times the measured."}, "notes": ["BoltzTraP2 interpolated the bands from 404 irreducible k-points. The sums over the Fermi surface are at 300 K, without spin–orbit coupling, averaged over magnetic domains. The plasma frequency is Drude's, unscreened. All electrons are taken to have one mean free path λ, which isn't calculated. Correlations that make electrons heavier are left out.", "In reality an actinide's 5f bands are much changed by spin–orbit coupling and by correlation, which are left out, so these figures are only a rough guide wherever those bands reach the Fermi level.", "These are the figures of the magnetic order that is given, and can change much with that order.", "The remaining notes are on the crystal's structure and ground state.", "A partly filled 5f shell has several states in r²SCAN, and a calculation can end in one that is up to 0.1 eV per atom above the lowest, with another gap and another ranking of the magnetic orders. In our tests, r²SCAN's volumes for metals with moments on uranium ran from 4% too small to 7% too large.", "DFT can miss strong correlation in the 5f bands of uranium, so the real states at the Fermi level may be quite different.", "r²SCAN can give a metal moments that are too large, or that the real one lacks, and can choose the wrong order.", "r²SCAN's large moments on Mn made several metals' volumes over 5% too large in our tests."], "caution": "The crystal's structure or ground state is in some doubt; see the notes after the results.", "values": {"plasma_frequency_eV": 1.79, "rms_fermi_velocity_1e5_m_per_s": 2.39, "resistivity_times_mean_free_path_1e-16_ohm_m2": 38.3, "lowest_plasma_frequency_eV": 1.64, "highest_plasma_frequency_eV": 1.85, "resistivity_times_mean_free_path_along_best_axis_1e-16_ohm_m2": 35.1, "resistivity_times_mean_free_path_along_worst_axis_1e-16_ohm_m2": 46.9}, "structure": {"cell": {"a": 4.004, "c": 10.366}, "sites": [["U", "2a", 0, 0, 0], ["Mn", "4d", 0, 0.5, 0.25], ["Si", "4e", 0, 0, 0.3858]], "relaxed_in": "r²SCAN", "starting_structure": "a measured one from the Crystallography Open Database"}, "ground_state": {"method": "r²SCAN", "program": "dft", "energy_above_hull_meV_per_atom": 0, "magnetic_order": "antiferromagnetic"}, "notes_on_the_results": {"notes": ["The plasma frequency is 1.85 eV in the ab plane and 1.64 along c, with a root mean square of 1.79. On their own k-mesh, these sums have 0.36 states per eV and atom at the Fermi level.", "The resistivity times λ is 35.1 × 10⁻¹⁶ Ω m² in the ab plane and 46.9 along c, with a harmonic mean of 38.3.", "The remaining notes are on the crystal's structure and ground state.", "Its volume ends 6% larger than in the measured structure from which it began, which is beyond the usual error.", "The ground state's moments on uranium are the spins alone, without the orbital moments that spin–orbit coupling brings. The real moments on uranium, and their order, may be quite different, and in many such metals they vanish.", "In its magnetic order, a distortion strains the crystal by up to 1.3% and shifts atoms by up to 0.03 Å, which is averaged out in the structure that is given.", "Spin–orbit coupling takes the ground state's density of states at the Fermi level from 0.38 to 0.51 per eV per atom."]}, "run_times": {"this_property": ["r²SCAN single point with band energies, 3 runs (10 atoms, 648 k-points, spin-polarised): from 78 s (bands at 134 k-points) to 1.7 min (bands at 320 k-points) on 16 vCPUs (AMD EPYC), summing to 4.6 min.", "BoltzTraP2, band interpolation and Boltzmann transport, 2 runs (10 atoms, 14 bands): 5 s (134 irreducible k-points) and 6 s (404 irreducible k-points) on 4 vCPUs (AMD EPYC).", "Together these used 74 vCPU-minutes."]}}